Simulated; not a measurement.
{"material": "anatase TiO₂ with 1 Sc for Ti and 1 Sb for Ti in 16 formula units, in the lowest arrangement found, stress-free", "wanted": "its permittivity, soft modes and gap, as a capacitor's dielectric", "series": ["anatase TiO₂ with 1 M for Ti and 1 Sb for Ti in 16 formula units, in the lowest arrangement found, stress-free: M changes", "anatase TiO₂ with 1 Sc for Ti in 16 formula units, made neutral, in the lowest arrangement found, stress-free: what makes it neutral changes", "anatase TiO₂ with 1 Sc for Ti and 1 M for Ti in 16 formula units, in the lowest arrangement found, stress-free: M changes", "anatase TiO₂ with n times 1 Sc for Ti and 1 Sb for Ti, in the lowest arrangement found, stress-free: the share changes"], "method": "Plane-wave PAW DFT in VASP 6.6.1 (a patched build, r10), at 0 K and without spin, in a neutral periodic cell, Ti₁₄ScSbO₃₂. It has a cutoff of 600 eV, mostly the GW potentials, a correction for Pulay stress, and 4 k-points, moved a quarter of a step off Γ. The learned potential PET-MAD relaxed all 5 distinct arrangements of the added and missing atoms. It then searched for distortions from 184 shaken starts, and PBEsol relaxed its lowest 5 minima and went on from the lowest. The arrangements had two searches, of which the second and longer favoured symmetric ones, and replaced the first only if PBEsol put it 3 meV per formula unit lower. Each functional relaxed the atoms and the lattice itself, and went on downhill wherever a vibration at Γ was unstable, alone or with a strain, whose stiffness was taken from the learned potential. So only distortions with this cell's period were tried. Force constants are by central differences: along all 141 directions in PBEsol, and along the soft and polar ones (20 in r²SCAN+rVV10 and 21 in the LDA) in the others, with PBEsol's between the rest. Optical permittivities and Born charges are by perturbation theory, which VASP doesn't have for meta-GGAs. So each permittivity that is labelled r²SCAN+rVV10 has that functional's structure and forces, but PBEsol's optical part and Born charges on that structure. For fields of 1 MV/cm, the atoms are relaxed at fixed strain under the field's forces on their zero-field Born charges, with the symmetry that the field leaves. Gaps are on a finer mesh through Γ. A hybrid's is for the r²SCAN+rVV10 structure, as PBEsol's gap there plus the hybrid's change from it on a coarse mesh. The dielectric-dependent hybrid is PBE0 with its share of exact exchange set to 1 over PBEsol's mean optical permittivity there.", "definitions": "Permittivities are relative and at fixed strain, for one domain with classical ions at 0 K, and have no part from moving walls, hopping defects or carriers. a, b and c are the conventional axes of the ideal anatase structure, as this cell deforms them. Where it shears them, values along a, b and c are along the three perpendicular directions that lie nearest to them. A mean is a third of the trace. A numerical range is for every force constant being 0.1 eV/Å² stiffer or softer, and a permittivity is given as over a value where a direction that carries a dipole is too flat to resolve. The permittivity between two fields is the change in electric displacement over the change in field, each applied to the relaxed cell. An axis's soft mode is the lowest transverse vibration that gives at least a tenth of the ions' permittivity along it, or else the one that gives most. Where several give about a tenth, a slight change in the forces can change which that is. A negative frequency is an imaginary one. A polar distortion is one that allows a polarisation which the ions on their ideal sites wouldn't, and may be only a dopant's off-centring. Shifts are from the nearest ideal sites, less the anions' mean shift. Their polarisation has no part from the electrons, and includes that of the atoms that move around a dopant or vacancy, which isn't ferroelectricity. Space groups hold within 0.012 Å, and coordinations are Hoppe's effective ones. A cell's framework is the bonds of the cations on Ti's sites, up to 1.3 times each one's mean length. The cell counts as its phase while it keeps most of the ideal framework's bonds, gains few others, and keeps roughly its shape, so it may be tilted, distorted, or rebuilt around a dopant.", "known_errors": ["Against measurements, where the first method is judged by marks that were set beforehand. In these checks alone, a cell with any polar distortion counts as having a 1/ε of 0, since none of the measured crystals is ferroelectric.", "1/ε of rutile, anatase, SnO₂ and GeO₂ at room temperature, in r²SCAN+rVV10, PBEsol and the LDA: 7 values are off by a mean 27%, 31% and 21%, or with signs −23%, −31% and −19% (mark 20%). That misses.", "1/ε of rutile, titanates and BaZrO₃ under 50 K, in r²SCAN+rVV10, PBEsol and the LDA: 6 values are off by a mean 32%, 49% and 31%, or with signs −27%, −49% and −2.7% (mark 20%). That misses.", "1/ε between undoped oxides or their axes, in r²SCAN+rVV10, PBEsol and the LDA: 20 changes are off by 23%, 24% and 26% of their mean size (mark 50%); the sign is right in 20, 20 and 20 of 20 (mark 80%). That passes. Scored again afterwards, with each polar cell's own permittivity: 20 changes are off by 24%, 26% and 26% of their mean size; the sign is right in 20, 19 and 20 of 20.", "1/ε with doping or alloying, in rutile, perovskites and MgO, where Al in rutile has only a sign, in r²SCAN+rVV10, PBEsol and the LDA: 7 changes are off by 132%, 122% and 136% of their mean size (mark 50%); the sign is right in 8, 5 and 7 of 10 (mark 80%). That misses. Scored again afterwards, with each polar cell's own permittivity: 7 changes are off by 62%, 72% and 63% of their mean size; the sign is right in 8, 6 and 7 of 10.", "SrTiO₃'s permittivity between ±1 MV/cm at room temperature, from a fit that is probably extrapolated, and which of two directions in rutile a field lowers more, in r²SCAN+rVV10, PBEsol and the LDA: 1 value is off by 39%, 54% and 17%, or with signs 39%, 54% and 17% (mark 30%); the sign is right in 1, 1 and 1 of 1 (mark 100%). That misses.", "Undoped oxides' soft modes at room temperature, in r²SCAN+rVV10, PBEsol and the LDA: 11 values are off by a mean 17%, 27% and 15%, or with signs −14%, −27% and −9% (mark 15%). That misses.", "Undoped oxides' lattice constants at room temperature, in r²SCAN+rVV10, PBEsol and the LDA: 12 values are off by a mean 0.2%, 0.3% and 1.2%, or with signs −0.2%, −0.3% and −1.2% (mark 0.5%). That passes.", "Undoped oxides' optical permittivity, which for the first method is PBEsol's on its structure, in r²SCAN+rVV10, PBEsol and the LDA: 7 values are off by a mean 15%, 16% and 15%, or with signs 15%, 16% and 15% (mark 10%). That misses.", "Undoped oxides' gaps, mostly optical ones, in HSE06, the dielectric-dependent hybrid, r²SCAN+rVV10, PBEsol and the LDA: 18 values are off by a mean 8%, 6%, 29%, 42% and 40%, or with signs −2.6%, 3.0%, −29%, −42% and −40% (mark 10%); 11 changes are off by 38%, 20%, 38%, 48% and 43% of their mean size (mark 50%); the sign is right in 10, 11, 10, 9 and 10 of 11 (mark 80%). That passes.", "A ferroelectric cell's permittivity is that of one frozen domain. So a dopant or strain that makes it more polar can lower it here, and yet raise it at room temperature, by bringing the Curie point nearer. No such permittivity has a check against measurements.", "A finer k-mesh moved a soft mode's force constant by up to 0.1 eV/Å² in rutile, anatase and SrTiO₃, which is about 3% of a permittivity of 100, and 30% of one of 1,000. Equivalent axes can differ by as much. Four cases were repeated whole on finer meshes, which moved their gaps by under 1%.", "In the first 63 repeats in Quantum ESPRESSO, with other potentials, PBEsol's 1/ε differed by a median 3%. Soft crystals differed more: KTaO₃'s permittivity was about 330 here and 2,500 there, and BaO's 109 and 75.", "A doped cell is one arrangement, and not an average over them. So the arrangement, and the cell's shape, can decide the sign of a change, and of a trend with the share.", "The learned potential slightly favours polar forms. Of the first 135 cells that were searched again from another seed, two ended lower, by 1 and 4 meV per formula unit. "], "doubts": ["Some of these results are doubtful; see the notes after them."], "static_permittivity_along_a_b_c": {"r²SCAN+rVV10": [66.6, 54.1, 24.4], "PBEsol": [84.7, 60.2, 25.7], "LDA": [55.4, 48.5, 24.0]}, "mean_static_permittivity": {"r²SCAN+rVV10": 48.4, "PBEsol": 56.9, "LDA": 42.6}, "optical_permittivity_along_a_b_c": {"PBEsol on the r²SCAN+rVV10 structure": [6.42, 6.36, 5.93], "PBEsol": [6.41, 6.35, 5.93], "LDA": [6.44, 6.37, 5.94]}, "along a (the most polarisable axis in PBEsol)": {"static_permittivity's_numerical_range": {"r²SCAN+rVV10": [64.3, 69.6], "PBEsol": [79.3, 92.3], "LDA": [54.0, 56.9]}, "permittivity_between_fields_of_±1_MV_per_cm": {"r²SCAN+rVV10": 61.2, "PBEsol": 68.2, "LDA": 53.3}, "polarisation_gained_in_each_field_uC_per_cm2": {"r²SCAN+rVV10": [5.33, 5.33], "PBEsol": [5.95, 5.95], "LDA": [4.63, 4.63]}, "energy_stored_in_each_field_J_per_cm3": {"r²SCAN+rVV10": [2.54, 2.54], "PBEsol": [2.75, 2.75], "LDA": [2.27, 2.27]}}, "soft_mode_along_a_b_c_per_cm": {"r²SCAN+rVV10": [60, 248, 322], "PBEsol": [53, 235, 310], "LDA": [252, 248, 328]}, "its_share_of_the_ions'_permittivity": {"r²SCAN+rVV10": [0.14, 0.55, 0.29], "PBEsol": [0.26, 0.51, 0.3], "LDA": [0.33, 0.52, 0.19]}, "the_cell's_lowest_and_highest_optical_vibration_per_cm": {"PBEsol": [53, 825]}, "gap_eV": {"r²SCAN+rVV10": 2.63, "PBEsol": 2.24, "LDA": 2.22, "HSE06": 3.81, "dielectric-dependent hybrid": 3.7}, "dielectric-dependent_hybrid's_share_of_exact_exchange": 0.16, "space_group": {"r²SCAN+rVV10": "Pm, barely polar", "PBEsol": "Pm, whose arrangement is itself polar", "LDA": "Pm, whose arrangement is itself polar"}, "a_b_c_A": {"r²SCAN+rVV10": [3.793, 3.796, 9.627], "PBEsol": [3.789, 3.793, 9.658], "LDA": [3.76, 3.764, 9.568]}, "angles_deg": {"r²SCAN+rVV10": [90.0, 90.0, 90.0], "PBEsol": [90.0, 90.0, 90.0], "LDA": [89.9, 90.0, 90.0]}, "volume_per_formula_unit_A3": {"r²SCAN+rVV10": 34.65, "PBEsol": 34.7, "LDA": 33.86}, "mean_polar_shift_of_Ti_along_a_b_c_A": {"r²SCAN+rVV10": [0.0, -0.004, 0.004], "PBEsol": [0.0, -0.004, 0.004], "LDA": [0.0, -0.004, 0.004]}, "polarisation_of_the_ions'_shifts_by_formal_charges_uC_per_cm2": {"r²SCAN+rVV10": 0.9, "PBEsol": 1.0, "LDA": 1.0}, "what_explains_them_in_r²SCAN+rVV10": {"by_element": {"Ti": {"mean_bond_A": 1.947, "shortest_bond_A": 1.853, "coordination": 5.9, "largest_shift_A": 0.1, "mean_PBEsol_born_charge_along_a_b_c_e": [6.35, 6.3, 5.58]}, "Sb": {"mean_bond_A": 1.964, "shortest_bond_A": 1.95, "coordination": 6.0, "largest_shift_A": 0.05, "mean_PBEsol_born_charge_along_a_b_c_e": [5.8, 5.94, 5.08]}, "Sc": {"mean_bond_A": 2.055, "shortest_bond_A": 2.017, "coordination": 5.9, "largest_shift_A": 0.05, "mean_PBEsol_born_charge_along_a_b_c_e": [4.65, 4.32, 4.08]}, "O": {"largest_shift_A": 0.13, "mean_PBEsol_born_charge_along_a_b_c_e": [-3.1, -3.08, -2.73]}}, "framework's_bonds": {"ideal": 96, "lost": 0, "new": 0}, "valence_edge": {"over_the_mean_potential_at_the_oxygen_cores_eV": 122.29, "elements'_shares": {"O": 0.97}}, "conduction_edge": {"over_the_mean_potential_at_the_oxygen_cores_eV": 124.93, "elements'_shares": {"Ti": 0.97}}}, "changes": {"from": "anatase TiO₂, stress-free", "1000 over the mean static permittivity": {"r²SCAN+rVV10": -0.3, "PBEsol": -1.7, "LDA": 1.1, "methods_agree_on_the_sign": "no"}, "the permittivity between fields of ±1 MV/cm along the most polarisable axis": {"r²SCAN+rVV10": 3.9, "PBEsol": 5.6, "LDA": 0.2, "methods_agree_on_the_sign": "too close to tell"}, "the gap, in eV": {"r²SCAN+rVV10": 0.08, "PBEsol": 0.1, "LDA": 0.11, "HSE06": 0.12, "dielectric-dependent hybrid": 0.2, "methods_agree_on_the_sign": "yes"}}, "a_further_search": "A search three times as long as the first, from another seed, ended no more than 0.5 meV per formula unit lower in PBEsol.", "r²SCAN+rVV10_structure": {"cell_A": [[7.586, 0.0, 0.0], [0.0, 7.592, 0.002], [0.0, 0.003, 9.627]], "fractional_positions": {"Ti": "0.0000 0.9972 0.9998; 0.2420 0.2505 0.5080; 0.0000 0.2515 0.2435; 0.2489 0.9974 0.7500; 0.0000 0.5016 0.9945; 0.2481 0.7503 0.4998; 0.0000 0.7492 0.2495; 0.2503 0.5026 0.7482; 0.5000 0.9942 0.9975; 0.7580 0.2505 0.5080; 0.7511 0.9974 0.7500; 0.7519 0.7503 0.4998; 0.5000 0.7491 0.2566; 0.7497 0.5026 0.7482", "Sb": "0.5000 0.2494 0.2546", "Sc": "0.5000 0.5040 0.9954", "O": "0.0000 0.9993 0.2052; 0.2494 0.2489 0.7067; 0.0000 0.2488 0.4571; 0.2489 0.9985 0.9559; 0.2481 0.9999 0.5434; 0.0000 0.2496 0.0428; 0.2457 0.2492 0.2947; 0.0000 0.0006 0.7919; 0.0000 0.5004 0.2047; 0.2490 0.7516 0.7066; 0.0000 0.7522 0.4573; 0.2409 0.5012 0.9484; 0.2464 0.5007 0.5398; 0.0000 0.7503 0.0422; 0.2483 0.7502 0.2948; 0.0000 0.4996 0.7835; 0.5000 0.9973 0.2161; 0.7506 0.2489 0.7067; 0.5000 0.2491 0.4602; 0.7511 0.9985 0.9559; 0.7519 0.9999 0.5434; 0.5000 0.2401 0.0501; 0.7543 0.2492 0.2947; 0.5000 0.9995 0.7937; 0.5000 0.5022 0.2190; 0.7510 0.7516 0.7066; 0.5000 0.7520 0.4606; 0.7591 0.5012 0.9484; 0.7536 0.5007 0.5398; 0.5000 0.7604 0.0528; 0.7517 0.7502 0.2948; 0.5000 0.5006 0.7783"}}, "notes_on_the_results": {"doubts": ["In PBEsol the cell is polar, so its permittivity may be a frozen ferroelectric's, and far from that at room temperature."]}, "run_times": ["a search with the learned potential PET-MAD, 2 runs (48 atoms): 221 to 385 s each on 16 vCPUs (AMD EPYC, Intel Xeon).", "a search with the learned potential PET-MAD (48 atoms): 310 s on 32 vCPUs (AMD EPYC).", "PBEsol relaxation in VASP, 11 runs (48 atoms): 258 to 628 s each on 32 vCPUs (AMD EPYC, Intel Xeon).", "PBEsol forces on displaced atoms in VASP, 7 runs (48 atoms): 1,352 to 3,134 s each on 32 vCPUs (AMD EPYC, Intel Xeon).", "r²SCAN+rVV10 relaxation in VASP (48 atoms): 1,496 s on 32 vCPUs (AMD EPYC).", "PBEsol permittivity and Born charges by perturbation theory in VASP, 2 runs (48 atoms): 2,306 to 3,981 s each on 32 vCPUs (AMD EPYC).", "r²SCAN+rVV10 forces on displaced atoms in VASP, 3 runs (48 atoms): 1,635 to 2,126 s each on 32 vCPUs (AMD EPYC, Intel Xeon).", "r²SCAN+rVV10 relaxation under constant forces in VASP, 2 runs (48 atoms): 929 to 1,787 s each on 32 vCPUs (AMD EPYC, Intel Xeon).", "r²SCAN+rVV10 levels on a fine mesh in VASP (48 atoms): 1,261 s on 32 vCPUs (AMD EPYC).", "PBEsol relaxation under constant forces in VASP (48 atoms): 730 s on 32 vCPUs (AMD EPYC).", "PBEsol levels on a fine mesh in VASP, 2 runs (48 atoms): 681 to 1,026 s each on 32 vCPUs (AMD EPYC, Intel Xeon).", "LDA relaxation in VASP (48 atoms): 399 s on 32 vCPUs (AMD EPYC).", "LDA forces on displaced atoms in VASP, 2 runs (48 atoms): 211 to 2,371 s each on 32 vCPUs (AMD EPYC).", "LDA permittivity and Born charges by perturbation theory in VASP (48 atoms): 2,852 s on 32 vCPUs (Intel Xeon).", "LDA relaxation under constant forces in VASP (48 atoms): 415 s on 32 vCPUs (AMD EPYC).", "LDA levels on a fine mesh in VASP (48 atoms): 880 s on 32 vCPUs (AMD EPYC).", "HSE06 single point in VASP (48 atoms): 1,487 s on 32 vCPUs (AMD EPYC).", "dielectric-dependent hybrid single point in VASP (48 atoms): 1,607 s on 32 vCPUs (AMD EPYC)."]}